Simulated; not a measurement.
{"subject": "Segregation of F as an interstitial to the Σ5 (210)[001] symmetric tilt boundary of Al3Sc (L12)", "series": ["Guests as interstitials at the Σ5 (210)[001] symmetric tilt boundary of Al3Sc (L12), in which the guest changes", "F as an interstitial at the grain boundaries of Al3Sc (L12), in which the boundary changes"], "method": "Plane-wave PAW r²SCAN, at a cutoff of 570 eV, with no spin–orbit coupling, zero-point energy or entropy. The periodic cell has 168 sites and one guest for every 1.12 nm² of the boundary, 9.1 Å from its images. Its size is fixed, and its second boundary, whose atoms are held, is 13.2 Å away. The learned potential PET-MAD proposed forms at the boundary from 65 starts. r²SCAN relaxed 6 of those forms, mostly the likeliest to be lowest. The perfect crystal, in a cell of 108 sites, was searched likewise. The potential also started the guest on the host's sites, with that atom pushed into a hole or onto the face, and in further holes. Forms that DFT found lower from those are included. Throughout, the perfect crystal included, the guest is an added atom. It may prefer another sort of site, which isn't compared here. A guest beside a vacancy wasn't tried, and a large one may lie lower there. Relaxations ran to 0.015 eV/Å, looser than the program's default, on 3 k-points with a Gaussian smearing of 0.25 eV. Each energy is a single point on 18 k-points, at a smearing of 0.15 eV, with a search for lower electronic states, extrapolated to no smearing. In those the program solves a few k-points and interpolates to the rest, which isn't its default, and the search's trials take a coarser mesh. The other cells' meshes are about as dense. The other methods are such single points on r²SCAN's lowest structures, scaled to their own volume of Al3Sc: PBEsol (510 eV, lengths × 0.9961) and RPBE (510 eV, lengths × 1.0128). Neighbours are an element's atoms up to 1.25 times as far as its nearest. A Bader charge is left out where the program warned that the basins are ill-defined. A segregation energy is a form's energy less that of the guest's lowest form in the perfect crystal, so a negative one means that the boundary binds it. Whether the guest would dissolve or precipitate isn't tested.", "known_errors": "In our tests on 6 cases in conducting compounds, twice the area moved the lowest segregation energy by 0.03 eV on average (3% of the mean size, and at most 0.05 eV), and the change in the work of separation by 0.02 eV on average (2% of the mean size, and at most 0.03 eV). Harder searches on other potentials found a form over 0.05 eV lower, in the bulk or at the boundary, in 1 of 20 random cases, and on the faces in 1 of 20. The wider cells were of NiAl, RuAl and TiN, the searches were in those, ZrN and TaN, and neither had a silicide or an antisite. An added guest in a conducting compound has many forms. ", "lab_check": "Too few measurements could be compared to pass or fail our segregation energies in conducting compounds. Against the only one, a loosely measured free energy in NiAl, r²SCAN bound the guest too strongly, by 438% of the measured size.", "clean_boundary": {"method": "r²SCAN", "crystal": "L12", "sigma": 5, "disorientation_deg": 36.87, "energy_J_m2": 0.9, "excess_volume_A": 0.41, "work_of_separation_J_m2": 2.28, "roomiest_hole_radius_A": 2.34, "roomiest_hole_radius_in_the_bulk_A": 2.04, "repeat_in_coincidence_cells": 1, "found_by": "A search of 1,721 trials on interatomic potentials, ranked by the learned PET-MAD, varied the grains' slide, the boundary's number of atoms and its repeat, at the crystal's composition. r²SCAN relaxed the lowest candidates, and this is the lowest of those that ended soundly, or the simplest that ties with it. Another form lies within 3% of its energy."}, "in_the_perfect_crystal": [{"form": "interstitial", "r²SCAN": {"nearest_site_of_the_clean_cell_A": 1.69, "guest_to_neighbours_A": {"Al": [1.94, 1.94, 1.94], "Sc": [2.19]}, "guest_Voronoi_volume_A3": 11.8, "largest_move_of_the_host_A": 0.26, "guest_Bader_charge_e": -1.12}}, {"form": "interstitial", "r²SCAN": {"nearest_site_of_the_clean_cell_A": 1.48, "guest_to_neighbours_A": {"Al": [1.82, 1.82], "Sc": [2.37, 2.37]}, "guest_Voronoi_volume_A3": 11.6, "largest_move_of_the_host_A": 0.35, "guest_Bader_charge_e": -1.1, "above_the_lowest_eV": 0.1}}], "at_the_boundary": [{"form": "interstitial, 1.3 Å from the plane", "such_places_per_nm2": 10.71, "r²SCAN": {"nearest_site_of_the_clean_cell_A": 1.63, "guest_to_neighbours_A": {"Al": [1.88, 1.97], "Sc": [2.24]}, "guest_Voronoi_volume_A3": 15.8, "largest_move_of_the_host_A": 1.73, "segregation_energy_eV": -1.07}}, {"form": "interstitial, 0.6 Å from the plane", "such_places_per_nm2": 10.71, "r²SCAN": {"nearest_site_of_the_clean_cell_A": 1.61, "guest_to_neighbours_A": {"Al": [1.88, 1.96], "Sc": [2.26]}, "guest_Voronoi_volume_A3": 14.8, "largest_move_of_the_host_A": 0.37, "segregation_energy_eV": -1.06}}, {"form": "interstitial, 1.2 Å from the plane", "such_places_per_nm2": 10.71, "r²SCAN": {"nearest_site_of_the_clean_cell_A": 1.79, "guest_to_neighbours_A": {"Al": [1.88, 2.21], "Sc": [2.24, 2.42]}, "guest_Voronoi_volume_A3": 13.7, "largest_move_of_the_host_A": 0.23, "segregation_energy_eV": -1.04}}, {"form": "interstitial, 0.7 Å from the plane", "such_places_per_nm2": 10.71, "r²SCAN": {"nearest_site_of_the_clean_cell_A": 1.73, "guest_to_neighbours_A": {"Al": [1.88, 2.19], "Sc": [2.2, 2.35]}, "guest_Voronoi_volume_A3": 13.5, "largest_move_of_the_host_A": 0.28, "segregation_energy_eV": -0.9}}, {"form": "near a site of Al, whose atom it has pushed into a hole, 0.5 Å from the plane", "such_places_per_nm2": 5.36, "r²SCAN": {"site_without_the_guest": {"neighbours": "6 Al at a mean 2.71 Å and 4 Sc at a mean 3.19 Å", "Voronoi_volume_A3": 18.8}, "guest_to_the_pushed_atom_A": 3.05, "guest_off_that_site_A": 1.46, "guest_to_neighbours_A": {"Al": [1.89, 1.9], "Sc": [2.36]}, "guest_Voronoi_volume_A3": 15.8, "largest_move_of_the_host_but_for_the_pushed_atom_A": 0.3, "segregation_energy_eV": -0.82}}, {"form": "interstitial, 0.7 Å from the plane", "such_places_per_nm2": 5.36, "r²SCAN": {"nearest_site_of_the_clean_cell_A": 1.5, "guest_to_neighbours_A": {"Al": [1.83, 1.89], "Sc": [2.47, 2.52]}, "guest_Voronoi_volume_A3": 13.6, "largest_move_of_the_host_A": 0.39, "segregation_energy_eV": -0.65}}], "lowest_form": {"segregation_energy_eV": {"r²SCAN": -1.07, "PBEsol": -1.13, "RPBE": -1.07}, "agreement": "The methods agree on the sign. In r²SCAN, PBEsol and RPBE the boundary binds the guest. They span 0.06 eV, or 5% of the largest."}, "cohesion": {"method": "The cell is parted at the weakest cut that was found for the clean boundary (others may be as weak) by 13 Å of vacuum, with a dipole correction, and relaxed. The change in the work of separation is the guest's energy on the faces less that in its lowest form at the boundary (Rice and Wang's measure), so a positive one strengthens it and a negative one embrittles it. This is ideal brittle parting, with no plasticity, and it matters only as far as the guest gathers there. r²SCAN relaxed 5 of the potential's forms on the faces.", "lab_check": "Too few measurements could be compared to pass or fail our changes to cohesion in conducting compounds. r²SCAN had the right sign for 0 of 2 guests that mechanical tests find to strengthen NiAl's boundaries, or for 2 of 2 with the guest left where the cut finds it. No other compound was checked.", "doubts": ["Some of these results are doubtful; see the notes after them."], "with_the_guest_in_its_lowest_form_on_or_just_under_either_face": {"form": "added, 0.6 Å beyond the outermost plane of a face that ends in Al, with an atom of Al pushed out of its site", "r²SCAN": {"site_without_the_guest": {"neighbours": "4 Al at a mean 2.77 Å and 2 Sc at a mean 2.89 Å"}, "guest_to_the_pushed_atom_A": 4.14, "guest_off_that_site_A": 1.87, "guest_to_neighbours_A": {"Sc": [2.08, 2.08]}, "largest_move_of_the_host_but_for_the_pushed_atom_A": 0.38, "guest_Bader_charge_e": -0.81, "change_in_work_function_eV": 0.01, "segregation_energy_eV": -2.81}, "change_in_work_of_separation_eV_per_guest": {"r²SCAN": -1.74, "PBEsol": -1.53, "RPBE": -1.77}, "at_this_coverage": {"r²SCAN": {"J_m2": -0.25, "percent_of_the_clean_work": -10.9}}, "agreement": "The methods agree on the sign. In r²SCAN, PBEsol and RPBE it lowers the work of separation of the boundary. They span 0.24 eV, or 14% of the largest."}, "with_the_guest_left_where_that_cut_finds_it": {"form": "added, in the outermost plane of a face that ends in Al, with an atom of Al pushed out of its site", "r²SCAN": {"site_without_the_guest": {"neighbours": "4 Al at a mean 2.77 Å and 2 Sc at a mean 2.89 Å"}, "guest_to_the_pushed_atom_A": 4.11, "guest_off_that_site_A": 1.55, "guest_to_neighbours_A": {"Al": [1.85], "Sc": [2.07]}, "largest_move_of_the_host_but_for_the_pushed_atom_A": 0.42, "change_in_work_function_eV": -0.12, "segregation_energy_eV": -1.87}, "change_in_work_of_separation_eV_per_guest": {"r²SCAN": -0.79, "PBEsol": -0.66, "RPBE": -0.85}, "at_this_coverage": {"r²SCAN": {"J_m2": -0.11, "percent_of_the_clean_work": -5.0}}, "agreement": "The methods agree on the sign. In r²SCAN, PBEsol and RPBE it lowers the work of this parting, which isn't the easiest. They span 0.19 eV, or 22% of the largest."}, "notes_on_the_results": {"doubts": ["In a form that counts on the faces, the pushed Al atom lies 4.1 Å from the guest. So they're nearly two separate defects, which may gain more by parting further than was allowed."]}}, "structure": {"about": "The lowest form at the boundary, relaxed in r²SCAN, in Å, from the guest outwards. The boundary is normal to z.", "cell": [[12.26, 0.0, 0.0], [0.0, 9.138, 0.0], [0.0, 0.0, 26.415]], "atoms": "F 0.00 0.00 0.00; Al -1.12 -1.38 -0.60; Al 1.07 0.53 -1.57; Sc -1.09 1.87 0.56; Al 1.04 1.37 2.53; Al 1.10 -2.84 0.28; Al 2.65 -0.54 1.68; Al -3.16 -0.62 1.09; Al -3.03 0.49 -1.55; Al 1.05 3.15 -0.97; Al 1.04 -2.20 -2.50; Al 3.19 -1.29 -0.71; Al -0.99 2.28 -2.50; Sc -1.01 -0.45 -3.47; Sc 3.20 1.85 0.44; Al 0.95 -1.47 3.40; Sc -1.11 -3.18 2.22; Al -3.08 1.44 2.60; Al 1.03 3.94 1.48; Al -3.09 -3.12 0.06; Sc -1.03 0.43 4.29; Sc -0.95 -4.06 -1.59; Al -3.06 3.21 -0.96; Al -3.03 -2.26 -2.58; Al 3.11 2.31 -2.54; Al -1.03 3.17 3.26; Sc 3.10 -0.42 -3.46; Al 1.05 1.40 -4.35; Al -3.07 -1.48 3.56; Sc 3.12 -3.24 2.30; Al -3.13 3.92 1.55; Al -5.08 -1.34 -0.69; Sc 3.04 0.43 4.35; Sc 3.06 -4.06 -1.62; Sc -5.10 1.66 0.45; Al 5.28 -0.59 1.01; Al 5.17 0.53 -1.59; Al 3.06 3.16 3.28; Al -3.04 1.40 -4.36; Al -0.99 -3.17 -4.38; Al 1.04 4.18 -3.48; Al 1.04 -1.34 -5.29; Al -1.03 -2.33 5.13; Al 1.01 2.26 5.18; Al 5.08 1.40 2.61; Al 1.01 -4.14 4.19; Al 5.14 -3.10 0.06; Al -5.07 2.30 -2.55; Sc -5.07 -0.44 -3.46; Al 5.14 -2.24 -2.58; Al 5.17 3.23 -0.98; Al 1.00 -0.50 6.10; Al 3.08 -3.15 -4.38; Al -3.03 4.18 -3.51; Al -3.04 -1.35 -5.30; Sc -1.00 3.23 -5.29; Al -1.00 0.48 -6.20; Al 5.05 -1.44 3.52; Sc -5.12 -3.05 2.21; Al 3.03 -2.34 5.16; Al -3.08 2.25 5.21; Al 5.16 3.90 1.53; Al -3.08 -4.16 4.19; Sc -5.12 0.41 4.29; Sc -5.09 -4.07 -1.71; Al -5.12 3.16 3.28; Al -3.07 -0.47 6.12; Al 5.14 1.41 -4.36; Sc 3.08 3.24 -5.30; Al 3.09 0.49 -6.20; Al -1.02 1.35 7.02; Sc -1.03 4.07 6.05; Al -5.08 -3.16 -4.42; Al 5.13 4.18 -3.53; Al 5.13 -1.34 -5.30; Al 1.04 2.30 -7.09; Al 1.04 -4.08 -6.24; Sc -1.00 -2.25 -7.15; Al -5.13 -2.33 5.14; Al 5.11 2.25 5.22; Al 1.02 -3.23 6.97; Al 3.05 1.35 7.04; Al 5.12 -4.15 4.21; Sc 3.06 4.07 6.07; Al 5.10 -0.48 6.13; Sc -5.08 3.23 -5.31; Al -5.08 0.48 -6.21; Al -3.04 2.29 -7.09; Al -3.04 -4.08 -6.25; Al 1.04 -0.43 -8.02; Sc -1.02 -1.39 7.91; Sc 3.08 -2.25 -7.15; Al -3.07 -3.22 6.96; Al -3.05 -0.44 -8.02; Al 1.02 3.18 7.92; Sc 3.06 -1.39 7.92; Al -5.11 1.34 7.02; Sc -5.12 4.07 6.08; Al 1.02 0.44 8.87; Al 5.13 2.30 -7.09; Al 5.13 -4.08 -6.25; Al -3.06 3.18 7.92; Sc -5.09 -2.25 -7.16; Sc -1.00 1.39 -8.93; Al -1.00 4.16 -8.07; Al 5.10 -3.22 6.97; Al -3.06 0.44 8.87; Al 5.12 -0.44 -8.02; Sc -5.11 -1.39 7.92; Sc 3.08 1.39 -8.94; Al 3.08 4.16 -8.07; Al 1.04 -3.18 -9.04; Al -1.02 -4.13 8.81; Al 5.10 3.18 7.93; Al 1.02 -2.31 9.71; Al -3.05 -3.18 -9.04; Sc -1.02 2.28 9.77; Al -1.01 -1.38 -9.97; Al 3.06 -4.13 8.82; Al 1.04 3.28 -9.65; Al 5.11 0.44 8.88; Sc -5.09 1.39 -8.94; Al -5.09 4.16 -8.08; Al -3.06 -2.31 9.71; Sc 3.06 2.28 9.78; Al 3.08 -1.38 -9.97; Al -3.05 3.28 -9.65; Al 1.03 0.36 -10.64; Al -1.02 -0.44 10.69; Al 5.12 -3.18 -9.04; Al -5.11 -4.13 8.82; Al -3.05 0.36 -10.64; Al 3.07 -0.44 10.69; Al 5.11 -2.31 9.71; Sc -5.11 2.28 9.77; Al -5.10 -1.38 -9.97; Al 5.12 3.28 -9.65; Al 1.02 4.10 10.64; Al 1.02 1.36 11.66; Al -3.06 4.10 10.64; Al 5.12 0.36 -10.64; Al -5.11 -0.44 10.69; Sc -1.01 -4.31 -11.03; Al 1.03 -2.11 -11.68; Sc -1.02 -3.21 11.54; Al -3.06 1.36 11.66; Sc 3.08 -4.31 -11.03; Al -3.05 -2.11 -11.68; Sc 3.07 -3.21 11.54; Al 1.03 -1.31 12.26; Al 1.03 2.45 -12.11; Al 5.11 4.10 10.64; Al -3.06 -1.31 12.26; Al -3.05 2.45 -12.11; Al 5.11 1.36 11.66; Sc -1.01 0.26 -12.77; Sc -5.10 -4.31 -11.03; Al 5.12 -2.11 -11.68; Sc -5.10 -3.21 11.54; Al -1.01 3.19 12.59; Sc 3.08 0.26 -12.77; Al 3.08 3.19 12.59; Al 5.11 -1.31 12.26; Al 5.12 2.45 -12.11; Sc -5.10 0.26 -12.77; Al 1.03 -4.21 -13.16; Al -5.10 3.19 12.59; Al -3.05 -4.21 -13.16; Al 5.12 -4.21 -13.16"}, "run_times": ["relaxations with the learned potential PET-MAD, which propose the guest's sites, 4 runs (108 to 168 atoms): 115 to 576 s each on 16 vCPUs (AMD EPYC).", "r²SCAN relaxation, 24 runs (108 to 169 atoms): 80 to 574 s each on 8 vCPUs (AMD EPYC, Intel Xeon).", "r²SCAN single point, with a search for lower electronic states, in the DFT code, 3 runs (108 to 109 atoms): 279 to 431 s each on 8 vCPUs (AMD EPYC).", "PBEsol stresses of the perfect crystal, for its lattice, in the DFT code (4 atoms): 5 s on 16 vCPUs (AMD EPYC).", "PBEsol single point, with a search for lower electronic states, in the DFT code, 2 runs (108 to 109 atoms): 109 to 113 s each on 8 vCPUs (AMD EPYC).", "RPBE stresses of the perfect crystal, for its lattice, in the DFT code (4 atoms): 5 s on 16 vCPUs (AMD EPYC).", "RPBE single point, with a search for lower electronic states, in the DFT code, 2 runs (108 to 109 atoms): 134 to 137 s each on 8 vCPUs (AMD EPYC).", "r²SCAN single point, with a search for lower electronic states, in the DFT code, 3 runs (168 to 169 atoms): 35 to 38 s each on one H200.", "r²SCAN single point, with a search for lower electronic states, in the DFT code, 7 runs (168 to 169 atoms): 37 to 70 s each on one H100.", "PBEsol single point, with a search for lower electronic states, in the DFT code, 4 runs (168 to 169 atoms): 22 to 44 s each on one H100.", "RPBE single point, with a search for lower electronic states, in the DFT code, 3 runs (168 to 169 atoms): 22 to 40 s each on one H200.", "PBEsol single point, with a search for lower electronic states, in the DFT code (168 atoms): 33 s on one H200.", "RPBE single point, with a search for lower electronic states, in the DFT code, 2 runs (169 atoms): 36 to 38 s each on one H100."]}